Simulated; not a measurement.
{"formula": "La4Ru2Au", "space_group": "Cc", "property": "relaxed structure and formation energy", "method": {"name": "r²SCAN", "program": "dft", "known_error": "On alloys and other crystals with few anions or none in our tests, it missed measured formation enthalpies by 0.05 eV per atom and volumes by 1.5% on average. Its competing phases and elements may have used any of our builds. Put on one zero, their energies agreed within 0.13 meV per atom in nine of ten, but about one magnetic run in fifty ended in another state."}, "notes": ["The values with spin–orbit coupling rest on a further run, with no atom moved. All the others leave it out.", "The hull is built from a list of measured and predicted phases of these elements, in the same method. Most of those were relaxed by a learned potential and then loosely by DFT, which in a few left the potential's cell as it was.", "In our tests the cohesive energies of 22 transition metals missed by 0.4 eV per atom on average, and a compound carries its elements' errors in proportion.", "The states at the Fermi level are averaged over about 0.1 eV.", "A label such as La1 counts that element's sites, in the structure's order.", "The formation energy is relative to double hcp La, hcp Ru and fcc Au.", "Our list of phases has no other structure of this formula, so none was compared."], "structure": {"cell": {"a": 9.089, "b": 14.704, "c": 7.378, "beta": 129.4}, "sites": [["La", "4a", 0, 0.0371, 0], ["La", "4a", 0.0267, 0.4839, 0.8468], ["La", "4a", 0.0582, 0.2792, 0.1628], ["La", "4a", 0.199, 0.1822, 0.7979], ["Ru", "4a", 0.2947, 0.0845, 0.4787], ["Ru", "4a", 0.3731, 0.3481, 0.1614], ["Au", "4a", 0.2924, 0.3661, 0.7078]], "relaxed_in": "r²SCAN", "before_relaxation": {"source": "a calculated one from the Alexandria database", "space_group": "Cc", "cell": {"a": 8.754, "b": 14.321, "c": 7.405, "beta": 125.84}, "sites": [["La", "4a", 0, 0.0243, 0], ["La", "4a", 0.0204, 0.4602, 0.8445], ["La", "4a", 0.108, 0.2676, 0.2047], ["La", "4a", 0.239, 0.1828, 0.8177], ["Ru", "4a", 0.2856, 0.0825, 0.4522], ["Ru", "4a", 0.3754, 0.342, 0.1546], ["Au", "4a", 0.2534, 0.3721, 0.6594]]}}, "values": {"formation_energy_eV_per_atom": -0.434, "energy_above_hull_meV_per_atom": 35, "cohesive_energy_eV_per_atom": 4.97, "band_gap_eV": 0.0, "states_at_fermi_level_per_eV_per_atom": 0.61, "unenhanced_sommerfeld_coefficient_mJ_per_K2_per_mol_of_atoms": 1.44, "density_g_per_cm3": 8.32, "volume_Å3_per_atom": 27.21, "magnetic_order": "none", "formation_energy_with_spin_orbit_eV_per_atom": -0.436, "band_gap_with_spin_orbit_eV": 0.0, "states_at_fermi_level_with_spin_orbit_per_eV_per_atom": 0.61, "dimensions_of_bonding": 3, "is_polar": true, "nearest_neighbours_Å": {"La–Ru": 2.49, "Ru–Au": 2.95}, "neighbours": {"La1": "4 Ru (2 at 2.60 to 2.85 and 2 at 3.31 to 3.50 Å), 2 Au at 3.06 and 3.41 Å and 8 La at 3.67 to 3.94 Å", "La2": "3 Ru (1 at 2.60, 1 at 3.00 and 1 at 3.16 Å), 2 Au at 3.10 and 3.61 Å and 9 La at 3.71 to 4.02 Å", "La3": "4 Ru (2 at 2.73 to 3.04 and 2 at 3.45 to 3.48 Å), 2 Au at 3.39 and 3.40 Å and 8 La at 3.69 to 4.11 Å", "La4": "3 Ru (1 at 2.49, 1 at 3.20 and 1 at 3.31 Å), 2 Au at 3.03 and 3.56 Å and 8 La at 3.67 to 4.12 Å [1 more Ru at 4.06 Å]", "Ru1": "7 La at 2.60 to 3.45 Å and 1 Au at 3.71 Å", "Ru2": "7 La (2 at 2.49 to 2.60 and 5 at 3.04 to 3.50 Å, the nearest two 92° apart) and 1 Au at 2.95 Å", "Au": "2 Ru at 2.95 and 3.71 Å and 8 La at 3.03 to 3.61 Å"}, "lowest_mixture_of_other_formulas": [{"formula": "La3RuAu", "space_group": "Pnma", "share_of_atoms": 0.714, "formation_energy_eV_per_atom": -0.56, "structure_is_by_analogy": true}, {"formula": "LaRu", "space_group": "P6_3/mmc", "share_of_atoms": 0.286, "formation_energy_eV_per_atom": -0.244, "structure_is_from": "OQMD"}], "energy_above_that_mixture_meV_per_atom": 35}, "notes_on_the_results": {"notes": ["DFT reaches this structure both by itself and after a learned potential has taken the relaxation's first steps. No distortion of lower symmetry was looked for, except any that an order of spins or orbitals brings, so the crystal may be unstable against one.", "No lower state came from starting with parallel or opposed spins."]}, "run_times": {"relaxation_and_ground_state": ["The learned potential PET-MAD, first guess at the structure, which DFT may not use (14 atoms): 14 s on 4 vCPUs (AMD EPYC).", "r²SCAN single point, 3 runs (14 atoms): from 58 s (90 k-points, light settings) to 87 s (36 k-points, spin-polarised) on 4 vCPUs (Intel Xeon), summing to 3.7 min.", "r²SCAN single point, 10 runs (14 atoms): from 25 s to 63 s (both of those: 90 k-points, spin-polarised, light settings) on 16 vCPUs (Intel Xeon), summing to 7.6 min.", "r²SCAN relaxation, 2 runs (14 atoms): 60 s (5×5×5 k-mesh, 9 steps) and 72 s (36 k-points, 13 steps) on 16 vCPUs.", "r²SCAN single point with band energies (14 atoms, 150 k-points, bands at 173 k-points): 77 s on 16 vCPUs (Intel Xeon).", "r²SCAN single point with density of states (14 atoms, 48 k-points, 384-point k-mesh for the density of states): 21 s on 16 vCPUs (AMD EPYC).", "r²SCAN+SOC single point with density of states (14 atoms, 48 k-points, 384-point k-mesh for the density of states): 2.9 min on 16 vCPUs (Intel Xeon).", "Together these used 4.1 vCPU-hours."]}}